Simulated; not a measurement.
{"formula": "CsIrNbO6", "space_group": "Imma", "property": "relaxed structure and formation energy", "method": {"name": "r²SCAN", "program": "our DFT code", "known_error": "On oxides and halides in our tests, it missed measured formation enthalpies by 0.07 eV per atom and volumes by 1% on average. Its competing phases and elements may have used any of our builds. Put on one zero, their energies agreed within 0.13 meV per atom in nine of ten, but about one magnetic run in fifty ended in another state."}, "notes": ["A learned potential took the relaxation's first steps, and DFT finished it. No distortion of lower symmetry was looked for, except any that an order of spins or orbitals brings, so the crystal may be unstable against one.", "The values with spin–orbit coupling rest on a further run, with no atom moved and the spins started along c. All the others leave it out. In our tests on six compounds, our DFT code and VASP differed by 0.01 eV per atom on average in the coupling's effect on the formation energy.", "The hull is built from a list of measured and predicted phases of these elements, in the same method. Most of those were relaxed by a learned potential and then loosely by DFT, which in a few left the potential's cell as it was.", "In our tests the cohesive energies of 22 transition metals missed by 0.4 eV per atom on average, and a compound carries its elements' errors in proportion.", "A label such as O1 counts that element's sites, in the structure's order.", "The formation energy is relative to bcc Cs, fcc Ir, bcc Nb and O₂ molecules.", "Our list of phases has no other structure of this formula, so none was compared.", "Its gap is called direct or indirect in the zone of the magnetic cell, which is twice as large as the crystal's primitive cell and folds its bands.", "The magnetic orders were compared without spin–orbit coupling, which is strong on Ir, and can change which is lowest.", "r²SCAN can choose the wrong magnetic order, or give one to a crystal that really has none."], "caution": "Some of these results are doubtful; see the notes after them.", "structure": {"cell": {"a": 7.216, "b": 7.386, "c": 10.43}, "sites": [["Cs", "4e", 0, 0.25, 0.6264], ["Ir", "4c", 0.25, 0.25, 0.25], ["Nb", "4a", 0, 0, 0], ["O", "4e", 0, 0.25, 0.3125], ["O", "4e", 0, 0.25, 0.9379], ["O", "16j", 0.1923, 0.067, 0.1272]], "relaxed_in": "r²SCAN", "before_relaxation": {"source": "a calculated one from the Alexandria database", "space_group": "Imma", "cell": {"a": 7.311, "b": 7.514, "c": 10.545}, "sites": [["Cs", "4e", 0, 0.25, 0.6267], ["Ir", "4c", 0.25, 0.25, 0.25], ["Nb", "4a", 0, 0, 0], ["O", "4e", 0, 0.25, 0.3166], ["O", "4e", 0, 0.25, 0.9363], ["O", "16j", 0.1912, 0.0681, 0.1274]]}}, "values": {"formation_energy_eV_per_atom": -1.844, "energy_above_hull_meV_per_atom": 19, "cohesive_energy_eV_per_atom": 5.32, "band_gap_eV": 0.33, "gap_is_direct": true, "least_direct_gap_eV": 0.33, "density_g_per_cm3": 6.14, "volume_Å3_per_atom": 15.44, "magnetic_order": "antiferromagnetic", "kind_of_order_is_decided_in_this_method": true, "net_moment_μB_per_formula_unit": 0.0, "formation_energy_with_spin_orbit_eV_per_atom": -1.855, "band_gap_with_spin_orbit_eV": 0.34, "dimensions_of_bonding": 3, "is_polar": false, "nearest_neighbours_Å": {"Ir–O": 1.91, "Nb–O": 1.96, "Cs–O": 3.23}, "neighbours": {"Cs": "18 O (6 at 3.23 to 3.27 and 12 at 3.67 to 3.75 Å)", "Ir": "6 O (4 at 1.91 and 2 at 1.92 Å) [IrO₆ octahedron]", "Nb": "6 O (2 at 1.96 and 4 at 1.98 Å) [NbO₆ octahedron]", "O1": "2 Ir at 1.92 Å (140° apart) and 1 Cs at 3.27 Å", "O2": "2 Nb at 1.96 Å (141° apart) and 3 Cs (1 at 3.25 and 2 at 3.67 Å)", "O3": "1 Ir at 1.91 Å, 1 Nb at 1.98 Å (Ir–O–Nb 141°) and 3 Cs (1 at 3.23, 1 at 3.71 and 1 at 3.74 Å)"}, "shortest_distances_of_other_pairs_Å": {"Ir–Ir": 3.61, "Ir–Nb": 3.67, "Nb–Nb": 3.69}, "lowest_mixture_of_other_formulas": [{"formula": "CsIr2O6", "space_group": "Fd-3m", "share_of_atoms": 0.5, "formation_energy_eV_per_atom": -1.035, "structure_is_from": "Alexandria"}, {"formula": "Cs2Nb4O11", "space_group": "Pnna", "share_of_atoms": 0.472, "formation_energy_eV_per_atom": -2.846, "structure_is_from": "the Materials Project"}, {"formula": "O2", "space_group": "C2/m", "share_of_atoms": 0.028, "formation_energy_eV_per_atom": -0.028, "structure_is_from": "the Materials Project"}], "energy_above_that_mixture_meV_per_atom": 19}, "notes_on_the_results": {"notes": ["Through its 6 O, Ir shares corners with 2 Ir (Ir–O–Ir 140°) and 4 Nb. Through its 6 O, Nb shares corners with 4 Ir and 2 Nb (Nb–O–Nb 141°). That count leaves out Cs.", "In its magnetic order, a distortion shifts atoms by up to 0.09 Å, which is averaged out in the structure that is given. Before that averaging, Ir has 6 O at 1.87 to 1.95 Å.", "Spin–orbit coupling changes the gap by at most a third, and on average narrows the direct gaps by under a third of the least one, so the bands are taken not to be inverted by it. Its band edges weren't searched for again with spin–orbit coupling, so its gap with that may be too wide.", "Without a U, the gap in r²SCAN of a compound with moments on an open d shell can be several times too narrow."]}, "run_times": {"relaxation_and_ground_state": ["The learned potential PET-MAD, first guess at the structure, which DFT may not use (18 atoms): 19 s on 4 vCPUs (Intel Xeon).", "Our DFT code, r²SCAN single point, 4 runs (18 atoms): from 11 s (72 k-points, light settings) to 22 s (4×4×4 k-mesh, spin-polarised, light settings) on 4 vCPUs (Intel Xeon), summing to 64 s.", "Our DFT code, r²SCAN single point, 13 runs (spin-polarised): from 8 s (18 atoms, 72 k-points, light settings) to 3.3 min (36 atoms, 192 k-points) on 16 vCPUs, summing to 12 min.", "Our DFT code, r²SCAN relaxation, 3 runs (spin-polarised): from 25 s (18 atoms, 144 k-points, 5 steps) to 5.5 min (36 atoms, 75 k-points, 12 steps) on 16 vCPUs (Intel Xeon), summing to 7.7 min.", "Our DFT code, r²SCAN single point with band energies, 3 runs (36 atoms, spin-polarised): from 15 s (24 k-points, bands at 11 k-points) to 3.0 min (192 k-points, bands at 90 k-points) on 16 vCPUs, summing to 5.3 min.", "Our DFT code, r²SCAN+SOC single point with band energies (36 atoms, 24 k-points, bands at 11 k-points): 82 s on 16 vCPUs (Intel Xeon).", "Together these used 7.1 vCPU-hours."]}}